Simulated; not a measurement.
{"formula": "Cs2SbCl4F2", "space_group": "P-1", "property": "relaxed structure and formation energy", "method": {"name": "r²SCAN+rVV10", "program": "dft"}, "notes": ["A learned potential took the relaxation's first steps, and DFT finished it. No distortion of lower symmetry was looked for, except any that an order of spins or orbitals brings, so the crystal may be unstable against one.", "The values with spin–orbit coupling rest on a further run, with no atom moved and the spins started along c. All the others leave it out.", "The hull is built from a list of measured and predicted phases of these elements, in the same method. Most of those were relaxed by a learned potential and then loosely by DFT, which in a few left the potential's cell as it was.", "A label such as Cl1 counts that element's sites, in the structure's order.", "The formation energy is relative to bcc Cs, rhombohedral Sb, Cl₂ molecules and F₂ molecules.", "Our list of phases has no other structure of this formula, so none was compared.", "Its gap is called direct or indirect in the zone of the magnetic cell, which is twice as large as the crystal's primitive cell and folds its bands.", "r²SCAN+rVV10 can choose the wrong magnetic order, or give one to a crystal that really has none."], "caution": "Some of these results are doubtful; see the notes after them.", "values": {"formation_energy_eV_per_atom": -2.033, "energy_above_hull_meV_per_atom": 81, "cohesive_energy_eV_per_atom": 3.3, "band_gap_eV": 0.45, "gap_is_direct": false, "least_direct_gap_eV": 0.5, "density_g_per_cm3": 3.81, "volume_Å3_per_atom": 27.5, "magnetic_order": "antiferromagnetic", "kind_of_order_is_decided_in_this_method": true, "net_moment_μB_per_formula_unit": 0.0, "formation_energy_with_spin_orbit_eV_per_atom": -2.028, "band_gap_with_spin_orbit_eV": 0.45, "dimensions_of_bonding": 3, "is_polar": false, "nearest_neighbours_Å": {"Sb–F": 2.03, "Sb–Cl": 2.52, "Cs–F": 2.99}, "neighbours": {"Cs": "2 F at 2.99 and 3.23 Å and 8 Cl at 3.53 to 3.62 Å", "Sb": "2 F at 2.03 Å (180° apart) and 4 Cl (2 at 2.52 and 2 at 2.53 Å) [SbF₂Cl₄ octahedron]", "Cl1": "1 Sb at 2.53 Å and 4 Cs (1 at 3.54, 2 at 3.57 and 1 at 3.62 Å)", "Cl2": "1 Sb at 2.52 Å and 4 Cs at 3.53 to 3.62 Å", "F": "1 Sb at 2.03 Å and 2 Cs at 2.99 and 3.23 Å"}, "lowest_mixture_of_other_formulas": [{"formula": "Cs2SbCl6", "space_group": "I4_1/amd", "share_of_atoms": 0.333, "formation_energy_eV_per_atom": -1.7, "structure_is_from": "the Materials Project"}, {"formula": "CsSbF6", "space_group": "R-3", "share_of_atoms": 0.296, "formation_energy_eV_per_atom": -2.841, "structure_is_from": "the Materials Project"}, {"formula": "Cs3Sb2Cl9", "space_group": "P-3m1", "share_of_atoms": 0.259, "formation_energy_eV_per_atom": -1.716, "structure_is_from": "the Materials Project"}, {"formula": "CsCl", "space_group": "Pm-3m", "share_of_atoms": 0.111, "formation_energy_eV_per_atom": -2.341, "structure_is_from": "the Materials Project"}], "energy_above_that_mixture_meV_per_atom": 81}, "structure": {"cell": {"a": 5.928, "b": 6.905, "c": 6.98, "alpha": 62.17, "beta": 81.74, "gamma": 78.93}, "sites": [["Cs", "2i", 0.3263, 0.3391, 0.3137], ["Sb", "1a", 0, 0, 0], ["Cl", "2i", 0.1832, 0.8447, 0.3573], ["Cl", "2i", 0.2151, 0.329, 0.8358], ["F", "2i", 0.2571, 0.8212, 0.8982]], "relaxed_in": "r²SCAN+rVV10", "before_relaxation": {"source": "a calculated one from the Alexandria database", "space_group": "C2/m", "cell": {"a": 12.279, "b": 7.342, "c": 6.191, "beta": 102.2}, "sites": [["Cs", "4i", 0.3241, 0, 0.6781], ["Sb", "2a", 0, 0, 0], ["Cl", "8j", 0.0897, 0.2508, 0.8117], ["F", "4i", 0.1378, 0, 0.2569]]}}, "notes_on_the_results": {"notes": ["The crystal's relaxation began in space group C2/m with 9 atoms in the primitive cell, and didn't keep that symmetry.", "In r²SCAN+rVV10, a gap as narrow as this crystal's is often half the real one, or less.", "By the formula's charges, its Sb has a partly filled s shell, so in the real crystal those ions may split into two valences, and have no moments. In our tests the lowest forms of BaBiO₃, SrBiO₃ and BiO₂ had two Bi sites and no moments."], "on_the_method": {"known_error": "On compounds with a large volume per atom in our tests, it missed measured formation enthalpies by 0.06 eV per atom and volumes by 1.7% on average. Its competing phases and elements may have used any of our builds. Put on one zero, their energies agreed within 0.13 meV per atom in nine of ten, but about one magnetic run in fifty ended in another state."}}, "run_times": {"relaxation_and_ground_state": ["The learned potential PET-MAD, first guess at the structure, which DFT may not use (9 atoms): 12 s on 4 vCPUs (AMD EPYC).", "r²SCAN+rVV10 single point, 4 runs (9 atoms): from 10 s (80 k-points, light settings) to 20 s (80 k-points, spin-polarised, light settings) on 4 vCPUs (Intel Xeon), summing to 62 s.", "r²SCAN+rVV10 single point, 13 runs: from 5 s (9 atoms, 84 k-points, spin-polarised, light settings) to 24 s (9 atoms, 392 k-points, spin-polarised) on 16 vCPUs, summing to 2.5 min.", "r²SCAN+rVV10 relaxation, 3 runs: from 11 s (9 atoms, 180 k-points, 6 steps) to 65 s (18 atoms, 48 k-points, spin-polarised, 8 steps) on 16 vCPUs (Intel Xeon), summing to 99 s.", "r²SCAN+rVV10 single point with band energies, 3 runs (18 atoms, spin-polarised): from 11 s (32 k-points, bands at 13 k-points) to 57 s (90 k-points, bands at 85 k-points) on 16 vCPUs, summing to 1.9 min.", "r²SCAN+rVV10+SOC single point with band energies (18 atoms, 32 k-points, bands at 13 k-points): 49 s on 16 vCPUs (Intel Xeon).", "Together these used 1.9 vCPU-hours."]}}